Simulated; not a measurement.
{"material": "amorphous B₆₀Al₄₀ oxide", "nominal_atomic_percent": {"Al": 16.0, "B": 24.0, "O": 60.0}, "how_its_cells_were_made": "The learned potential PET-MAD-S 1.6 cooled 6 melts of about 100 atoms (starting temperature 3100 to 3600 K) at 84 to 99 K/ps, with its pressure corrected to DFT's, to 45% of their starting temperature, and then to 300 K in a few ps. VASP, in r²SCAN+rVV10 without spin, then relaxed each glass's atoms and volume at 0 K. Springs kept the hot anions from pairing. So fast a quench leaves more disorder than a real glass has, and the composition may really crystallise or unmix.", "caution": "Some of these results are doubtful; see the notes after them.", "cell": "Number 4 of 6. One cell's values scatter about the glass's.", "atoms_in_the_cell": {"Al": 16, "B": 24, "O": 60}, "structure": {"method": "A learned potential's quench, last relaxed in r²SCAN+rVV10 by our DFT code.", "cubic_cell_side_angstrom": 10.469, "positions_angstrom": {"Al": [[1.44, 0.14, 0.9], [10.06, 5.03, 1.51], [8.77, 8.98, 3.84], [0.92, 5.55, 9.16], [8.53, 6.37, 7.62], [2.9, 2.59, 2.87], [5.23, 0.03, 2.6], [0.64, 4.25, 4.37], [5.59, 3.93, 5.58], [4.17, 9.27, 9.79], [1.58, 0.71, 6.1], [5.99, 9.03, 5.23], [4.76, 4.27, 0.52], [5.57, 7.21, 3.0], [10.24, 7.88, 0.03], [1.92, 8.21, 7.99]], "B": [[4.49, 7.76, 7.42], [2.36, 3.12, 8.57], [7.78, 8.03, 1.39], [7.37, 0.62, 4.08], [5.43, 5.49, 7.95], [9.48, 1.1, 7.04], [3.17, 0.84, 9.37], [3.29, 6.64, 10.1], [7.22, 0.49, 6.59], [0.48, 6.94, 3.37], [3.89, 2.33, 6.86], [7.09, 8.99, 8.39], [0.56, 2.19, 1.14], [6.44, 2.24, 10.22], [6.19, 10.31, 10.4], [4.21, 4.83, 3.16], [0.15, 9.79, 8.14], [0.76, 6.23, 6.61], [2.65, 0.04, 3.52], [1.65, 8.57, 2.22], [7.54, 6.89, 5.08], [7.15, 5.68, 1.5], [8.31, 3.58, 4.51], [7.13, 4.31, 9.14]], "O": [[7.88, 8.93, 2.36], [0.38, 5.57, 3.07], [6.61, 0.96, 3.06], [2.45, 9.71, 2.35], [4.25, 6.14, 2.84], [8.66, 0.23, 4.16], [9.56, 0.12, 8.06], [5.06, 8.08, 6.26], [0.77, 8.82, 1.19], [8.44, 5.47, 1.76], [4.71, 6.64, 8.17], [6.87, 10.0, 7.46], [7.65, 8.34, 5.11], [10.45, 1.07, 0.64], [8.58, 7.97, 0.32], [6.64, 6.46, 4.17], [0.68, 5.23, 5.75], [2.55, 10.21, 10.08], [4.4, 0.49, 9.02], [5.28, 8.94, 3.56], [7.81, 7.91, 8.13], [3.74, 0.91, 3.28], [5.21, 10.06, 0.89], [5.15, 2.48, 6.41], [6.92, 0.93, 10.25], [9.96, 7.72, 3.8], [3.85, 7.76, 0.16], [5.86, 5.17, 6.74], [8.11, 5.09, 8.69], [6.21, 4.79, 1.33], [5.78, 4.76, 9.09], [6.7, 7.09, 1.53], [0.07, 1.55, 6.39], [3.11, 1.29, 6.52], [1.61, 7.26, 6.57], [3.84, 3.88, 2.14], [10.36, 6.19, 7.8], [3.64, 8.67, 8.06], [5.21, 2.59, 0.18], [2.16, 6.84, 9.2], [8.3, 6.18, 5.91], [7.37, 3.09, 9.68], [6.28, 9.15, 9.56], [2.35, 1.91, 9.26], [0.13, 6.13, 0.19], [1.25, 9.84, 7.32], [0.13, 3.44, 1.26], [4.44, 4.27, 4.35], [1.82, 3.09, 4.07], [1.88, 1.8, 1.62], [8.18, 1.43, 6.69], [6.58, 0.3, 5.33], [3.51, 5.35, 10.41], [9.51, 3.53, 4.17], [3.33, 3.36, 7.64], [0.3, 8.7, 9.0], [1.36, 3.97, 8.85], [7.09, 3.48, 4.76], [1.81, 10.44, 4.51], [1.69, 7.52, 3.02]]}}, "density": {"method": "The volume that VASP's r²SCAN+rVV10 gave after the learned potential's quench.", "known_error": "It was 4% from the measured density (root mean square) in 45 oxide glasses and dense films.", "g_per_cm3": 2.39}, "thermal_conductivity": {"method": "Calculated by the harmonic theory of Allen and Feldman, in r²SCAN+rVV10 without spin, by our plane-wave PAW DFT code. That relaxed the cell's atoms again at its volume, to 0.003 eV/Å, and found its force constants by perturbation theory, at 500 eV and Γ. They were interpolated to 4×4×4 wavevectors, with the long-ranged forces of the Born charges. A mode's diffusivity sums its couplings to the others by the heat flux, and we gave that sum's delta function a Gaussian's standard deviation of 1.8 meV, which is four spacings of the lower half of the modes. The modes have Bose–Einstein statistics, and the structure is frozen at every temperature. Anharmonicity, the long free paths of sound waves, any electrons' heat and a film's interfaces are left out.", "known_error": "It usually reads low, and it failed its check on films. For about 55 bulk oxide glasses at room temperature, it gave a median 0.8 of the measured value, and 0.65 to 1.1 for eight in ten. About a quarter of those were measured as diffusivities, which we multiplied by our own heat capacities. For 19 oxide and nitride films the median was 0.8 too, but that range was 0.5 to 1.6, and it predicted the changes between one laboratory's films no better than assuming none. In–Zn and In–Ga–Zn oxides read 0.45 to 0.75, and no oxide of Hf or Zr could be checked. Other temperatures are nearly unchecked, and the cold values can be much lower still, as Si₃N₄'s was at 100 K.", "at_300_k_w_per_m_k": 0.802, "along_x_y_and_z_at_300_k_w_per_m_k": [0.719, 0.941, 0.746], "by_temperature_w_per_m_k": {"100 K": 0.387, "150 K": 0.543, "200 K": 0.656, "250 K": 0.739, "300 K": 0.802, "400 K": 0.89, "500 K": 0.946, "600 K": 0.985}}, "dielectric_response": {"method": "Perturbation theory in r²SCAN+rVV10 by our DFT code, on a shifted 2×2×2 mesh, with the ions' part from the harmonic modes at Γ. One soft mode can dominate that part in a cell.", "known_error": "These weren't themselves checked against measurements. In 356 oxide cells both constants were a median 2% above those of a method in VASP, whose static constant erred by about 25% against measured oxides. That one was 1.6 to 1.8 times too high for five of nine films with much La or Zr, and only 0.4 to 0.6 of the four highest measured constants, those of Nb₂O₅, SrTa₂O₆, LaLuO₃ and a bismuth borate.", "electronic_dielectric_constant": 2.43, "static_dielectric_constant": 5.32, "mean_born_charges_e": {"Al": 2.8, "B": 2.16, "O": -1.61}}, "notes_on_the_results": {"caution": ["In this cell, as last relaxed in r²SCAN+rVV10 by our DFT code, boron has only two neighbours within 2 Å at 1 of 24 sites. The learned potential's fast quench often leaves such atoms, which a real glass needn't have. In r²SCAN+rVV10, cells with them typically have a harmonic mode at 1,800 to 2,100 cm⁻¹, which cells without them lack."]}, "run_times": ["r²SCAN+rVV10 relaxation, perturbation theory with a field and Allen–Feldman sums in our DFT code (100 atoms): 337 s on 16 vCPUs (AMD EPYC)."]}